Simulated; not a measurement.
{"formula": "AlCrMoO6", "space_group": "P4_2nm", "property": "phonon spectrum", "method": {"name": "harmonic phonons by finite displacements in r²SCAN+U", "program": "The DFT code for the forces and phonopy 4.13 for the interpolation, with our own scripts for the force constants and sums", "known_error": "In our tests of r²SCAN on magnetic insulators, mostly with a U, the highest optical frequency at Γ, without any longitudinal shift, was typically 1% from the measured one and at worst 35% (17 crystals), and the entropy, which lacks the spins' part, up to 22% too low (4)."}, "notes": ["The force constants are from frozen waves at 6 distinct wavevectors, on a superlattice that is at least 9 Å across.", "The LO–TO splitting is from Born charges and ε∞ found by perturbation theory with PBEsol+U, on the crystal as relaxed in PBEsol+U, with a U of 2.8 eV on Cr and 4.38 eV on Mo, so the longitudinal modes and the highest frequency are less sure than the rest.", "On a superlattice under 10 Å across the displacements may be off by 5% or more, since it has few of the long waves on which they rest.", "The sums over the modes are given whether or not the crystal survives to each temperature, and leave out anharmonicity, thermal expansion and the spins' part.", "An instability between the calculated wavevectors could be missed, as could a weak one to a uniform strain.", "The Debye temperature is that of a Debye spectrum with the same mean frequency, and can lie far from the usual one, which rests on the sound waves.", "The dispersion's lines are in the reciprocal axes of the conventional cell, and run from Γ up to the wave that doubles the primitive cell. A point with * is interpolated, which is least sure for the lowest branches, and can make a real mode imaginary. At ζ = 0 the longitudinal modes have their shift for that direction. On a superlattice under 10 Å across, a low mode with * can be off by half or more, as one was in our test of HfVGe.", "The remaining notes are on the crystal's structure and ground state.", "In our tests on oxides, the gap in r²SCAN with a U missed measured ones by 0.5 eV on average, and was about as often too wide as too narrow.", "r²SCAN+U can choose the wrong magnetic order, or give one to a crystal that really has none."], "values": {"has_imaginary_modes": false, "highest_frequency_cm-1": 843, "optical_frequencies_at_gamma_cm-1": [105, 105, 159, 223, 223, 225, 261, 269, 287, 287, 288, 309, 309, 316, 316, 347, 351, 351, 370, 370, 386, 387, 387, 393, 412, 437, 449, 449, 464, 467, 467, 470, 470, 524, 524, 541, 550, 550, 562, 567, 571, 571, 662, 664, 670, 670, 685, 703, 782, 819, 843], "frequencies_at_zone_boundary_cm-1": {"Z": [75, 75, 96, 96, 176, 176, 192, 192, 212, 212, 255, 255, 296, 296, 321, 321, 341, 341, 342, 342, 352, 352, 362, 362, 390, 390, 447, 447, 448, 448, 456, 456, 466, 466, 503, 503, 529, 529, 555, 555, 562, 562, 562, 562, 654, 654, 670, 670, 679, 679, 786, 786, 832, 832], "M": [108, 108, 127, 127, 167, 167, 204, 204, 219, 219, 281, 281, 302, 302, 306, 306, 322, 322, 333, 333, 368, 368, 371, 371, 397, 397, 423, 423, 427, 427, 455, 455, 459, 459, 492, 492, 507, 507, 535, 535, 543, 543, 553, 553, 604, 604, 682, 682, 729, 729, 765, 765, 819, 819], "A": [119, 119, 131, 131, 171, 171, 216, 223, 260, 260, 264, 276, 288, 288, 294, 294, 297, 309, 325, 325, 328, 335, 367, 369, 419, 419, 427, 435, 435, 451, 453, 462, 462, 464, 482, 482, 514, 514, 539, 539, 548, 549, 549, 550, 598, 598, 681, 681, 724, 727, 765, 768, 815, 822], "R": [144, 144, 174, 174, 202, 202, 204, 204, 215, 215, 262, 262, 281, 281, 296, 296, 332, 332, 338, 338, 348, 348, 364, 364, 388, 388, 423, 423, 439, 439, 450, 450, 481, 481, 495, 495, 528, 528, 534, 534, 568, 568, 613, 613, 638, 638, 674, 674, 702, 702, 780, 780, 819, 819], "X": [144, 144, 172, 172, 198, 198, 206, 206, 211, 211, 242, 242, 298, 298, 303, 303, 306, 306, 355, 355, 363, 363, 377, 377, 391, 391, 423, 423, 442, 442, 443, 443, 478, 478, 488, 488, 517, 517, 535, 535, 569, 569, 614, 614, 642, 642, 669, 669, 709, 709, 771, 771, 826, 826]}, "dispersion_cm-1": {"(ζ, 0, 0)": {"ζ = 0": [0, 0, 0, 105, 107, 159, 223, 223, 225, 261, 269, 287, 288, 294, 309, 315, 316, 331, 347, 351, 351, 370, 386, 387, 387, 393, 412, 434, 437, 449, 451, 464, 467, 467, 470, 487, 524, 528, 541, 550, 550, 562, 567, 571, 643, 662, 664, 670, 685, 703, 781, 782, 819, 843], "ζ = 1/4*": [87, 115, 135, 137, 147, 178, 194, 215, 222, 242, 257, 260, 286, 296, 306, 316, 330, 332, 337, 354, 369, 371, 375, 376, 381, 409, 410, 418, 442, 448, 452, 452, 472, 475, 476, 482, 518, 522, 534, 548, 560, 565, 585, 593, 653, 659, 661, 663, 689, 718, 762, 791, 817, 837], "ζ = 1/2": [144, 144, 172, 172, 198, 198, 206, 206, 211, 211, 242, 242, 298, 298, 303, 303, 306, 306, 355, 355, 363, 363, 377, 377, 391, 391, 423, 423, 442, 442, 443, 443, 478, 478, 488, 488, 517, 517, 535, 535, 569, 569, 614, 614, 642, 642, 669, 669, 709, 709, 771, 771, 826, 826]}, "(ζ, ζ, 0)": {"ζ = 0": [0, 0, 0, 105, 107, 159, 223, 223, 225, 261, 269, 287, 288, 294, 309, 315, 316, 331, 347, 351, 351, 370, 386, 387, 387, 393, 412, 434, 437, 449, 451, 464, 467, 467, 470, 487, 524, 528, 541, 550, 550, 562, 567, 571, 643, 662, 664, 670, 685, 703, 781, 782, 819, 843], "ζ = 1/4*": [92, 115, 117, 172, 174, 192, 211, 211, 219, 233, 241, 265, 276, 300, 308, 326, 329, 332, 336, 336, 354, 355, 374, 387, 387, 409, 419, 425, 428, 440, 444, 459, 465, 473, 483, 484, 512, 522, 534, 546, 554, 564, 578, 592, 622, 645, 672, 674, 684, 739, 753, 794, 817, 833], "ζ = 1/2": [108, 108, 127, 127, 167, 167, 204, 204, 219, 219, 281, 281, 302, 302, 306, 306, 322, 322, 333, 333, 368, 368, 371, 371, 397, 397, 423, 423, 427, 427, 455, 455, 459, 459, 492, 492, 507, 507, 535, 535, 543, 543, 553, 553, 604, 604, 682, 682, 729, 729, 765, 765, 819, 819]}, "(0, 0, ζ)": {"ζ = 0": [0, 0, 0, 105, 105, 159, 223, 223, 225, 261, 269, 287, 287, 288, 309, 309, 316, 316, 351, 351, 364, 370, 370, 386, 387, 387, 412, 437, 447, 449, 449, 467, 467, 470, 470, 524, 524, 539, 550, 550, 561, 562, 571, 571, 637, 662, 670, 670, 677, 685, 773, 782, 819, 843], "ζ = 1/4*": [46, 46, 92, 104, 104, 168, 218, 218, 226, 229, 268, 268, 270, 305, 315, 315, 333, 333, 340, 349, 349, 368, 368, 372, 389, 389, 426, 444, 449, 449, 452, 464, 468, 468, 478, 527, 527, 527, 551, 551, 562, 562, 568, 568, 643, 660, 670, 670, 677, 683, 779, 785, 823, 840], "ζ = 1/2": [75, 75, 96, 96, 176, 176, 192, 192, 212, 212, 255, 255, 296, 296, 321, 321, 341, 341, 342, 342, 352, 352, 362, 362, 390, 390, 447, 447, 448, 448, 456, 456, 466, 466, 503, 503, 529, 529, 555, 555, 562, 562, 562, 562, 654, 654, 670, 670, 679, 679, 786, 786, 832, 832]}}, "density_of_states": {"bin_width_cm-1": 50, "percent_of_modes": [0, 1, 5, 6, 8, 6, 11, 10, 10, 10, 8, 7, 4, 5, 3, 4, 4]}, "mean_frequency_cm-1": 430, "mean_frequency_by_element_cm-1": {"Al": 393, "Cr": 309, "Mo": 260, "O": 485}, "debye_temperature_of_the_mean_frequency_K": 825, "widest_gap_cm-1": 17, "branch_groups": [{"branches": 52, "range_cm-1": [0, 796], "kinetic_energy_percent": {"O": 66, "Al": 11, "Cr": 11, "Mo": 12}}, {"branches": 2, "range_cm-1": [813, 843], "kinetic_energy_percent": {"O": 96}}], "zero_point_energy_meV_per_atom": 80.0, "vibrational_free_energy_meV_per_atom": {"50 K": 80, "100 K": 79, "200 K": 74, "298 K": 63, "600 K": -4, "1000 K": -148}, "vibrational_entropy_J_per_K_mol_atoms": {"50 K": 0.3, "100 K": 2.1, "200 K": 7.9, "298 K": 14.0, "600 K": 28.2, "1000 K": 40.2}, "isochoric_heat_capacity_J_per_K_mol_atoms": {"50 K": 1.0, "100 K": 4.7, "200 K": 12.6, "298 K": 17.4, "600 K": 22.6, "1000 K": 24.0}, "isochoric_specific_heat_at_298_K_J_per_g_K": 0.579, "mean_on_site_force_constant_N_per_m": {"Al": 276, "Cr": 344, "Mo": 537, "O": 251}, "rms_displacement_along_one_axis_at_298_K_Å": {"Al": 0.061, "Cr": 0.054, "Mo": 0.052, "O": 0.066}, "rms_displacement_along_one_axis_at_0_K_Å": {"Al": 0.044, "Cr": 0.036, "Mo": 0.03, "O": 0.051}, "rms_displacement_by_axis_at_298_K_Å": {"Al": {"c": 0.054, "perpendicular to c": 0.064}, "Cr": {"c": 0.049, "perpendicular to c": 0.056}, "Mo": {"c": 0.047, "perpendicular to c": 0.055}, "O": {"c": 0.062, "perpendicular to c": 0.068}}}, "structure": {"cell": {"a": 4.533, "c": 8.722}, "sites": [["Al", "2a", 0, 0, 0], ["Cr", "2a", 0, 0, 0.3298], ["Mo", "2a", 0, 0, 0.663], ["O", "4c", 0.191, 0.191, 0.8325], ["O", "4c", 0.1969, 0.1969, 0.1598], ["O", "4c", 0.2025, 0.2025, 0.5061]], "relaxed_in": "r²SCAN+U (U = 1 eV on Cr and 2.7 eV on Mo)", "starting_structure": "a calculated one from the Alexandria database"}, "ground_state": {"method": "r²SCAN+U", "program": "dft", "energy_above_hull_meV_per_atom": 33, "magnetic_order": "antiferromagnetic"}, "notes_on_the_results": {"notes": ["The optical frequencies at Γ are without the shift of the longitudinal modes, which takes none above the highest.", "The zone's boundary is listed only where a wave doubles the cell. The softest mode there has 52% of its kinetic energy on Mo, 23% on O, 14% on Cr and 11% on Al, and moves the atoms mostly perpendicular to c. Mo moves furthest.", "The forces are those of its calculated antiferromagnetic order at 0 K."]}, "run_times": {"this_property": ["r²SCAN+U single point (18 atoms, 128 k-points, spin-polarised): 49 s on 4 vCPUs (AMD EPYC).", "r²SCAN+U single point, 73 runs (spin-polarised): from 16 s (18 atoms, 128 k-points) to 69 s (36 atoms, 64 k-points) on 16 vCPUs, summing to 48 min.", "PBEsol+U single point, 2 runs (18 atoms, spin-polarised): 16 s (75 k-points) and 28 s (192 k-points) on 4 vCPUs (AMD EPYC).", "PBEsol+U relaxation (18 atoms, 75 k-points, spin-polarised, 5 steps): 12 s on 16 vCPUs (AMD EPYC).", "PBEsol+U single point with band energies, 2 runs (18 atoms, 192 k-points, spin-polarised): 15 s (bands at 37 k-points) and 23 s (bands at 88 k-points) on 16 vCPUs (AMD EPYC).", "PBEsol+U DFPT permittivity and Born charges with their ground state (18 atoms, 128 k-points, further k-points of its own for the field's response, spin-polarised): 84 s on 16 vCPUs (AMD EPYC).", "phonopy, phonon spectrum and thermal properties from given force constants (18 atoms): 5 s on 4 vCPUs (Intel Xeon).", "phonopy, phonon density of states from given force constants (18 atoms): 2 s on 4 vCPUs (Intel Xeon).", "phonopy, phonon dispersion from given force constants (18 atoms): 2 s on 4 vCPUs (Intel Xeon).", "Together these used 14 vCPU-hours."]}}